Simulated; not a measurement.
{"title": "Selective deposition: binding and first reactions of Mo(NtBu)₂(NMe₂)₂ [bis(tert-butylimido)bis(dimethylamido)molybdenum] on TiN(111), with a full layer of O in the places of the next N, and H on one O in three", "notation": "A star marks what is bound to the surface. NtBu is tert-butylimido and NMe₂ is dimethylamido.", "series": [{"series": "Selective deposition: Mo(NtBu)₂(NMe₂)₂ [bis(tert-butylimido)bis(dimethylamido)molybdenum] on each surface", "what_changes": "the surface"}, {"series": "Selective deposition: each precursor on TiN(111), with a full layer of O in the places of the next N, and H on one O in three", "what_changes": "the precursor"}], "method": {"slab": "The slab was cut from the bulk crystal, with 7 atomic layers, of which 4 are Ti. The lowest 3 are held at the bulk's places. A held layer of O covers its back. Its pattern was then repeated in a wider cell. For this record DFT relaxed all but the 84 held atoms of the slab's 196 (Ti₈₄N₆₃H₇O₄₂), in a periodic cell of 13.69 by 13.69 Å at 120° (1.62 nm²) that is 32.5 Å high.", "dft": "Plane-wave PAW DFT, with a cutoff of 540 eV (around which the plane waves fade out), a 3×3 mesh of k-points shifted from Γ by 0.5 and 0.5 of a step, Gaussian smearing of 0.2 eV and a dipole correction. Each gas is one molecule in a box, at the same cutoff. Structures were converged on r²SCAN+rVV10's own forces, to 0.03 eV/Å unless a doubt says otherwise, by our optimiser, in which a learned potential only chooses the next point. Each energy is then a single point with a search for lower electronic states, magnetic ones included. The values in optB88-vdW, rev-vdW-DF2 and RPBE are such single points on r²SCAN+rVV10's structures, and not those methods' own minima or saddles. RPBE has no dispersion term, so can put a state that dispersion binds, as it does a large adsorbed molecule, far too high.", "search_for_poses": "Poses of the whole molecule were proposed by the learned potential PET-MAD-S 1.6.0 and another learned potential, from 240 starts and by brief heating. DFT relaxed 6 of the lowest. The bound state is the lowest that stayed whole, of those and of the reactions' own starts, and a lower one may exist.", "search_for_reactions": "The sorts of reaction were chosen by rule, from the molecule's groups and the face's sites. Each was searched with the potential PET-MAD (PET-MAD-S 1.6, learned from r²SCAN without spin), with D3(BJ) added, from many docked starts at a few sites of each kind and from the lowest poses, by climbing from half-made bonds and by driving them. DFT followed the likeliest paths of the likeliest sorts, going by their tops and by how firmly their products are held. A product is its own path's, and a lower one may lie at another site. No barrier was searched for between the gas, the bound state and a path's own start. A lower path, or another reaction altogether, may exist.", "states": "All of these are r²SCAN+rVV10's, unless a key names another method. An atom's number is its place in the cell, and a bonded neighbour is any atom within about 1.3 times the sum of the covalent radii, which at a saddle can be a mere contact. Energies count from the surface before the step, with any arriving gas far away. An imaginary wavenumber is from DFT's curvature along a direction that the optimiser's model gave, so its size is a lower limit. Atoms' moments are Hirshfeld's. Where a molecule has no bound empty level, its LUMO is a state of its box. The dipole is the whole cell's, and is positive where its positive end is on top. Positions are those of the molecule and the atoms that hold it, with the vacuum along +z."}, "known_errors": ["This method's transition states missed our check against measurements: r²SCAN+rVV10 put 18 of 19, mostly of small molecules on silicon and metals, lower against the gas than experiments do, and was off by 0.38 eV on average (76% of their mean size, or 3.7 decades in a rate at 250 °C), and rev-vdW-DF2 by 0.30 eV (59%). A second check judged r²SCAN+rVV10's mean errors by pass marks that we fixed beforehand. Its measurements are mostly of small molecules, and its desorptions mostly of weakly bound ones, near 200 K. The 55 free-energy barriers to desorption from metals were 22% off, mostly too high, which passes, but is no better than guessing one value for all (rev-vdW-DF2 was 30% off, mostly too low, and misses). Without Au and Ag r²SCAN+rVV10's error is 32%, which would miss. The 31 on bare oxides and graphite were 18% off, which passes (rev-vdW-DF2 was 29% off, and misses). The 20 prefactors of desorption were 1.5 decades off, mostly too high, which only just passes, but is no better than guessing one value for all. The 16 free-energy barriers to a first reaction on metals were 26% off, mostly too low, which misses (rev-vdW-DF2 was 26% off, mostly too low, and misses). The 14 free-energy barriers to a layer's decomposition on metals were 51% off, mostly too high, which misses, and is no better than guessing one value for all (rev-vdW-DF2 was 50% off, and misses). The worst was four times too high, in a perfect layer that left its fragments no free site, and 3 more layers gave no value. The 10 chances that a precursor reacts at a collision were 4.2 decades off, too high in 8, which misses, and is no better than guessing one value for all (rev-vdW-DF2 was 4.0 decades off, too high in 8, and misses). About half of those references are our estimates from the dose that saturates a face, whereas the calculation is for its best site. The 12 chances that H₂ or CH₄ reacts at a collision with a metal were 1.6 decades off, too high in 12, which passes (rev-vdW-DF2 was 1.0 decades off, too high in 10, and passes). The 43 full layers' densities were 27% off, which misses. On metals the outcome was right for 42 of 43 molecules that react on heating, and 18 of 27 that leave whole, which misses. Another 5 of its slowest cases hadn't ended. No rate was checked for a precursor of Mo, Ru or Hf, on a native oxide, or for any precursor on a layer.", "In r²SCAN+rVV10, 39 bound states moved by 0.02 eV on average (1% of the binding), and by 0.2 eV at most. The tops of 34 fastest reactions moved by 0.11 eV (11% of the barrier): four were lower by 0.1 to 0.5 eV, and three were higher, the worst by 0.8 and 1.2 eV. Once a slower reaction's top fell by 0.5 eV, which made it the fastest. Both searches share their potentials and their rules for sites, so they can miss the same path.", "Outside the rates, energies are electronic ones, extrapolated to no smearing, with no zero-point, thermal or entropy terms and no spin–orbit coupling. They hold for this slab and coverage, and the slab's size wasn't varied for this case.", "The face is one ideal slab, without steps, defects or impurities other than any that its description names, and it carries one such molecule in each cell.", "These are calculated steps on ideal slabs, and no forecast of whether or where a film grows, even where the methods agree. A rule that we built on such steps called 22 of 50 published cases of selective deposition rightly (44%), where always saying “no selectivity” gets 25.", "Our oxidised TiN ends in a closed, ordered layer, in which each O is bonded to three Ti, with no terminal OH or open Ti. In r²SCAN+rVV10 at 250 °C, eight inhibitors reacted 3 to 26 decades more slowly on it than on our amorphous TiO₂, so a real, disordered oxide on TiN may be far more reactive."], "doubts": ["The full, ordered layer is an idealised ending.", "Some of these results are doubtful; see the notes after them."], "binding": {"value": {"quantity": "adsorption energy, which is negative where it binds. With its sign turned it's the barrier to desorption, if none lies in the way of adsorption", "eV": {"r²SCAN+rVV10": -1.41, "optB88-vdW": -1.54, "rev-vdW-DF2": -1.19, "RPBE": 0.62}, "agreement": "The slab's 3 methods with dispersion agree on the sign, and span 0.35 eV, or 25% of r²SCAN+rVV10's value. RPBE, without dispersion, has the opposite sign to r²SCAN+rVV10."}, "relaxed_poses_above_the_lowest_in_r²SCAN+rVV10_eV": "0.00 (it reacted), 0.01 (it reacted), 0.51 (it reacted), 1.16 (it reacted), 1.26, 1.42. These are the relaxations' own energies, before any search for a lower magnetic state.", "held_by": "1 hydrogen bond between its N and the face's H", "shortest_distances_Å": {"its N to the face's H": 1.49}, "its_most_stretched_bond": "Mo–N, by 4%", "states": {"the surface alone": {"bonded_neighbours_Å": {"H157": "O150 0.96", "H158": "O151 0.96"}, "bader_charges_e": {"H157": 0.61, "H158": 0.61}, "work_function_eV": 3.53, "dipole_e_Å": 2.15}, "the free molecule": {"bonded_neighbours_Å": {"Mo197": "N202 1.76, N216 1.76, N227 1.97, N236 1.97", "H221": "C214 1.09", "N227": "C228 1.45, C226 1.45, Mo197 1.97"}, "bader_charges_e": {"Mo197": 2.28, "H221": -0.01, "N227": -1.19}, "homo_lumo_gap_eV": {"r²SCAN+rVV10": 3.37}}, "the bound molecule": {"bonded_neighbours_Å": {"H157": "O150 0.96", "H158": "O151 1.09", "Mo197": "N202 1.75, N216 1.75, N236 1.95, N227 2.05", "H221": "C214 1.09", "N227": "C228 1.47, C226 1.48, Mo197 2.05"}, "bader_charges_e": {"H157": 0.61, "H158": 0.6, "Mo197": 2.26, "H221": 0.01, "N227": -1.15, "sum over the atoms from the gas": 0.15}, "work_function_eV": 2.81, "dipole_e_Å": 2.8}}, "vibrations": {"method": "r²SCAN+rVV10, harmonic, with imaginary wavenumbers written as negative", "moving_atoms": "C12H31MoN4", "zero_point_energy_less_the_reactants_eV": 0.01, "wavenumbers_per_cm": [3124, 3116, 3115, 3112, 3107, 3102, 3099, 3099, 3098, 3095, 3094, 3093, 3086, 3085, 3081, 3074, 3052, 3038, 3014, 3014, 3007, 3005, 3003, 3002, 2996, 2995, 2959, 2957, 2953, 2953, 1529, 1519, 1509, 1502, 1501, 1497, 1492, 1492, 1487, 1485, 1485, 1482, 1481, 1477, 1476, 1471, 1469, 1467, 1465, 1460, 1459, 1448, 1424, 1421, 1409, 1402, 1394, 1379, 1373, 1369, 1369, 1313, 1277, 1271, 1247, 1242, 1231, 1229, 1227, 1225, 1215, 1176, 1172, 1158, 1143, 1134, 1123, 1102, 1096, 1076, 1061, 1042, 1040, 1038, 1035, 986, 970, 953, 939, 922, 918, 914, 900, 821, 810, 616, 586, 581, 561, 536, 520, 490, 475, 381, 376, 367, 362, 345, 341, 338, 329, 327, 326, 299, 295, 281, 266, 260, 252, 247, 235, 232, 224, 211, 206, 202, 173, 170, 145, 117, 106, 94, 87, 80, 72, 66, 57, 55, 52, 40, 33, 23, 21, 17]}, "positions_Å": "O150 4.87 9.60 15.36; O151 9.78 11.29 15.39; H157 4.86 9.58 16.32; H158 9.87 11.24 16.48; Mo197 8.81 11.15 19.39; C198 6.24 13.86 20.47; C199 6.71 13.51 19.06; C200 7.32 14.75 18.38; C201 5.55 12.97 18.23; N202 7.76 12.53 19.16; H203 7.06 14.25 21.07; H204 5.84 12.98 20.97; H205 5.45 14.62 20.42; H206 7.74 14.49 17.41; H207 6.57 15.53 18.26; H208 8.13 15.16 19.00; H209 5.07 12.13 18.74; H210 5.90 12.61 17.26; H211 4.79 13.74 18.07; C212 7.65 7.46 18.23; C213 7.06 8.56 19.12; C214 5.85 9.20 18.43; C215 6.65 7.99 20.48; N216 8.08 9.55 19.31; H217 7.94 7.90 17.28; H218 8.52 7.02 18.71; H219 6.91 6.68 18.04; H220 5.36 9.90 19.10; H221 6.22 9.75 17.56; H222 5.14 8.43 18.11; H223 7.51 7.53 20.97; H224 5.88 7.23 20.36; H225 6.26 8.78 21.12; C226 11.14 10.06 18.07; N227 10.24 11.22 17.92; C228 11.00 12.47 18.06; H229 11.56 9.99 19.08; H230 10.59 9.14 17.85; H231 11.96 10.15 17.35; H232 11.42 12.58 19.07; H233 10.35 13.32 17.85; H234 11.82 12.49 17.34; C235 9.88 12.59 21.79; N236 9.68 11.31 21.13; C237 9.96 10.20 22.02; H238 9.66 13.41 21.10; H239 10.93 12.69 22.12; H240 9.24 12.69 22.67; H241 9.79 9.26 21.52; H242 9.34 10.25 22.92; H243 11.01 10.24 22.34"}, "reactions": [{"sort": "exchange of its NMe₂ with the face's O–H", "equation": "O–H* + Mo(NtBu)₂(NMe₂)₂ → O–Mo(NtBu)₂(NMe₂)* + HNMe₂, with further changes of bonds", "reacting_bonds": {"where_the_path's_search_began": "at an O atom bonded to three Ti, with the proton of a neighbour, an OH bonded to three Ti", "bonds_to_form": ["H158–N227", "Mo197–O162"], "bonds_to_break": ["O151–H158"], "bonds_free_to_break_or_stay": ["Mo197–N227"]}, "outcome": "No barrier was found along this path. DFT followed it downhill to the reacted state. It starts 0.30 eV below the reactants apart, with the gas's nearest atom 2.5 Å from one of the surface's. The product has a lower form, which DFT relaxed from another start, and the way to it wasn't calculated.", "doubts": ["Some of these results are doubtful; see the notes after them."], "values": [{"quantity": "reaction energy with all the products on the surface, from the reactants apart", "eV": {"r²SCAN+rVV10": -2.66, "optB88-vdW": -2.77, "rev-vdW-DF2": -2.3, "RPBE": 0.36}, "agreement": "The slab's 3 methods with dispersion agree on the sign, and span 0.47 eV, or 18% of r²SCAN+rVV10's value. RPBE, without dispersion, has the opposite sign to r²SCAN+rVV10."}, {"quantity": "reaction energy with the by-product in the gas, from the reactants apart", "eV": {"r²SCAN+rVV10": -2.03, "optB88-vdW": -1.99, "rev-vdW-DF2": -1.62, "RPBE": -0.24}, "agreement": "The slab's 3 methods with dispersion agree on the sign, and span 0.41 eV, or 20% of r²SCAN+rVV10's value. RPBE, without dispersion, has the same sign as r²SCAN+rVV10."}, {"quantity": "the same, with the product in its settled form", "eV": {"r²SCAN+rVV10": -2.5, "optB88-vdW": -2.57, "rev-vdW-DF2": -2.23, "RPBE": -0.37}, "agreement": "The slab's 3 methods with dispersion agree on the sign, and span 0.34 eV, or 14% of r²SCAN+rVV10's value. RPBE, without dispersion, has the same sign as r²SCAN+rVV10."}, {"quantity": "desorption energy of the by-product, which includes the surface's relaxation afterwards, with no barrier searched for", "eV": {"r²SCAN+rVV10": 0.63, "optB88-vdW": 0.77, "rev-vdW-DF2": 0.68, "RPBE": -0.6}, "agreement": "The slab's 3 methods with dispersion agree on the sign, and span 0.14 eV, or 22% of r²SCAN+rVV10's value. RPBE, without dispersion, has the opposite sign to r²SCAN+rVV10."}], "states": [{"state": "the path's start", "is": "no minimum, but the point from which DFT's free relaxation began, as the potential's search placed it", "energy_eV": -0.3, "lengths_Å": {"H158–N227": 2.81, "Mo197–O162": 4.4, "O151–H158": 0.97, "Mo197–N227": 2.0}}, {"state": "the path's end", "is": "a minimum", "energy_eV": -2.66, "lengths_Å": {"H158–N227": 1.02, "Mo197–O162": 2.15, "O151–H158": 2.08, "Mo197–N227": 2.24}, "bonded_neighbours_Å": {"O151": "Ti139 1.96, Ti131 1.97, Ti141 2.00", "H158": "N227 1.02", "O162": "Ti134 2.14, Ti128 2.16, Ti141 2.16, Mo197 2.15", "Mo197": "N202 1.76, N216 1.78, N236 2.22, N227 2.24, O162 2.15", "N227": "H158 1.02, C226 1.47, C228 1.48, Mo197 2.24"}, "bader_charges_e": {"O151": -1.25, "H158": 0.45, "O162": -1.34, "Mo197": 2.22, "N227": -1.1}, "moments_muB": {"cell": 0.37, "O151": 0.0, "H158": 0.0, "O162": 0.0, "Mo197": 0.26, "N227": 0.01}, "work_function_eV": 2.53, "dipole_e_Å": 3.04, "other_bonds_since_the_reactants": "H160–N236 formed, and O153–H160 parted"}, {"state": "the surface after the step", "is": "a minimum", "lengths_Å": {"Mo197–O162": 2.07}, "bonded_neighbours_Å": {"O151": "Ti139 1.96, Ti131 1.96, Ti141 1.99", "O162": "Mo197 2.07, Ti128 2.08, Ti134 2.08, Ti141 2.09", "Mo197": "N202 1.74, N216 1.79, N236 2.20, O162 2.07"}, "bader_charges_e": {"O151": -1.23, "O162": -1.33, "Mo197": 2.06}, "moments_muB": {"cell": 0.91, "O151": 0.0, "O162": 0.04, "Mo197": 0.78}, "work_function_eV": 3.32, "dipole_e_Å": 2.33, "other_bonds_since_the_reactants": "H160–N236 formed, and O153–H160 parted"}, {"state": "the leaving gas", "is": "a molecule of C₂H₇N", "lengths_Å": {"H158–N227": 1.01}, "bonded_neighbours_Å": {"H158": "N227 1.01", "N227": "H158 1.01, C228 1.45, C226 1.45"}, "bader_charges_e": {"H158": 0.34, "N227": -1.03}, "homo_lumo_gap_eV": {"r²SCAN+rVV10": 5.15}}, {"state": "the settled product", "bonded_neighbours_Å": {"O151": "Ti139 2.03, Ti141 2.03, Ti131 2.04", "O162": "Ti141 2.04, Ti128 2.05, Ti134 2.08, Mo197 2.27", "Mo197": "N202 1.73, N216 1.78, N236 2.22, O172 2.04, O162 2.27"}, "bader_charges_e": {"O151": -1.29, "O162": -1.31, "Mo197": 2.32}, "work_function_eV": 2.89, "dipole_e_Å": 2.72}], "positions_Å": {"the surface after the step": "Ti128 -7.47 8.43 14.20; Ti131 -2.61 10.15 14.32; Ti134 -4.55 7.91 14.23; Ti139 -3.59 12.99 14.32; Ti141 -5.54 10.75 14.25; O151 -3.90 11.29 15.25; H160 -5.41 6.90 16.76; O162 -5.87 9.02 15.38; Mo197 -6.11 9.41 17.40; C198 -4.15 11.04 20.49; C199 -4.09 11.28 18.97; C200 -2.68 11.00 18.45; C201 -4.50 12.72 18.64; N202 -5.02 10.40 18.33; H203 -3.87 10.01 20.72; H204 -5.16 11.22 20.86; H205 -3.46 11.71 21.00; H206 -2.63 11.17 17.37; H207 -1.95 11.66 18.94; H208 -2.39 9.96 18.64; H209 -5.50 12.92 19.01; H210 -4.49 12.87 17.56; H211 -3.80 13.42 19.10; C212 -9.57 11.24 18.27; C213 -8.86 9.98 18.79; C214 -8.21 10.27 20.14; C215 -9.87 8.83 18.91; N216 -7.84 9.57 17.84; H217 -8.84 12.03 18.08; H218 -10.09 11.04 17.33; H219 -10.29 11.59 19.01; H220 -7.68 9.40 20.51; H221 -7.50 11.09 20.04; H222 -8.97 10.55 20.88; H223 -10.30 8.60 17.93; H224 -10.68 9.11 19.59; H225 -9.38 7.94 19.30; C235 -4.09 7.22 18.24; N236 -5.46 7.33 17.70; C237 -6.42 6.53 18.48; H238 -3.41 7.75 17.59; H239 -3.80 6.16 18.28; H240 -4.06 7.64 19.24; H241 -7.39 6.55 17.98; H242 -6.52 6.95 19.48; H243 -6.07 5.50 18.56"}, "notes_on_the_results": {"doubts": ["By the path's end, H160–N236 formed, and O153–H160 parted too. The energies include that.", "The single point of the path's end has a force of 0.20 eV/Å, where the run that made its structure had 0.03. That run had no spin, and the single point has moments."]}}], "other_sorts_that_were_searched": [{"sort": "addition of the face's O–H to its tert-butylimido ligand", "equation": "O–H* + Mo(NtBu)₂(NMe₂)₂ → O–Mo(NtBu)(NHtBu)(NMe₂)₂*", "outcome": "Its search crashed."}], "rates": {"about": "Rates are by transition-state theory, from each named method's energies on r²SCAN+rVV10's structures, with a value for each temperature. The spread is the range of the methods' logarithms. rev-vdW-DF2 and optB88-vdW are close kin, so their agreement shows little. Gases are ideal, with their translation, rigid rotation, symmetry number and spin. Calculated vibrations are r²SCAN+rVV10's harmonic ones, of the whole molecule and of the surface's light atoms that it engages. A small imaginary one counts as real, and any under 50 cm⁻¹ is raised to that. Every site is taken to cover 0.2 nm², to match the calculated one, to ignore its neighbours and to trap each molecule that strikes it while it's empty. Desorption follows from that by detailed balance. “At once” marks a constant over kT/h, about 10¹³ s⁻¹, where this theory fails and no spread is given. A reaction's rate is how fast an unreacted site is converted for good, if that were its only reaction. A product can fall back until its by-product leaves, or until a further step uses it up, which is assumed to take a second. Only the time that a site spends unreacted is counted, so a rate can exceed that step's. A reaction with no barrier, whose product lies below the bound molecule, is taken straight from the gas, with no wait as that molecule, so its rate is an upper limit. The rate includes the wait for a molecule, so it can't exceed the collisions, and methods that all reach that limit may still differ on the barrier. Tunnelling, other conformers and a weakly bound molecule's free gliding are left out, so the spread isn't the whole error. These are single steps on an ideal face, and not rates of growth.", "celsius": [150, 250, 350, 450], "gas_pressure_Pa": 10, "log10_collisions_with_a_site_per_second": [4.2, 4.1, 4.1, 4.0], "the_whole_molecule": {"vibrations": "calculated", "entropy_of_adsorption_J_per_mol_K_at_250_C_and_1_bar": -240, "desorption": {"log10_prefactor_per_second_at_250_C": 20.4, "arrhenius_activation_energy_eV_at_250_C": {"r²SCAN+rVV10": 1.36, "rev-vdW-DF2": 1.14, "optB88-vdW": 1.49}, "log10_rate_constant_per_second": {"r²SCAN+rVV10": [4.2, 7.3, 9.4, 10.9], "rev-vdW-DF2": [6.8, 9.5, 11.2, 12.4], "optB88-vdW": [2.6, 6.0, 8.3, 10.0], "spread": [4.2, 3.5, 2.9, 2.4]}}, "log10_share_of_sites_taken_if_it_did_not_react": {"r²SCAN+rVV10": [-0.3, -3.2, -5.4, -6.9], "rev-vdW-DF2": [-2.7, -5.3, -7.1, -8.4], "optB88-vdW": [0.0, -1.9, -4.3, -5.9], "spread": [2.7, 3.4, 2.8, 2.5]}}, "reactions": [{"equation": "O–H* + Mo(NtBu)₂(NMe₂)₂ → O–Mo(NtBu)₂(NMe₂)* + HNMe₂, with further changes of bonds", "note": "No barrier was found on the path to its product, so its rate is an upper limit.", "vibrations": "calculated", "desorption_of_its_by_product": {"log10_rate_constant_per_second": {"r²SCAN+rVV10": ["at once", "at once", "at once", "at once"], "rev-vdW-DF2": ["at once", "at once", "at once", "at once"], "optB88-vdW": [12.8, "at once", "at once", "at once"]}}, "log10_chance_that_a_colliding_molecule_reacts_before_it_leaves": {"r²SCAN+rVV10": [0.0, 0.0, 0.0, 0.0], "rev-vdW-DF2": [0.0, 0.0, 0.0, 0.0], "optB88-vdW": [0.0, 0.0, 0.0, 0.0], "spread": [0.0, 0.0, 0.0, 0.0]}, "log10_rate_per_site_per_second": {"r²SCAN+rVV10": [4.2, 4.1, 4.1, 4.0], "rev-vdW-DF2": [4.2, 4.1, 4.1, 4.0], "optB88-vdW": [4.2, 4.1, 4.1, 4.0], "spread": [0.0, 0.0, 0.0, 0.0]}}]}, "notes_on_the_results": {"doubts": ["No result was reached for addition of the face's O–H to its tert-butylimido ligand, which might be fast."]}, "run_times": ["placing of the adsorbate's starts, by geometry alone: 18 s on 4 vCPUs (Intel Xeon).", "relaxations with a learned potential, and not DFT, 2 runs (243 atoms): 5 to 78 s each on one shared H100.", "anneals by molecular dynamics, and relaxations with a learned potential, and not DFT, 2 runs (233 to 243 atoms): 61 to 78 s each on one shared H100.", "search for poses with the learned potential PET-MAD-S 1.6.0 and D3 (243 atoms): 4,202 s on 16 vCPUs (AMD EPYC).", "r²SCAN+rVV10 relaxation, with the learned potential PET-MAD choosing the steps, 10 runs (196 to 243 atoms): 483 to 2,383 s each on 32 vCPUs (AMD EPYC, Intel Xeon).", "r²SCAN+rVV10 single point, with a search for lower electronic states, 5 runs (196 to 243 atoms): 1,443 to 4,419 s each on 32 vCPUs (AMD EPYC, Intel Xeon).", "r²SCAN+rVV10 relaxation of a molecule in the DFT code, with the learned potential PET-MAD choosing the steps (47 atoms): 57 s on 16 vCPUs (AMD EPYC).", "r²SCAN+rVV10 single point of a molecule in the DFT code, with a search for lower electronic states (47 atoms): 56 s on 16 vCPUs (AMD EPYC).", "a run of the DFT code that needed more memory (243 atoms): 2,209 s on 32 vCPUs (Intel Xeon).", "r²SCAN+rVV10 single point, with a search for lower electronic states, 4 runs (233 to 243 atoms): 1,310 to 2,457 s each on 60 vCPUs (AMD EPYC, Intel Xeon).", "search for the step's paths with the learned potential PET-MAD and D3(BJ) (243 atoms): 7,210 s on 32 vCPUs (Intel Xeon).", "r²SCAN+rVV10 search for saddles and their ends in the DFT code, with the learned potential PET-MAD choosing the steps (243 atoms): 1,628 s on 32 vCPUs (Intel Xeon).", "r²SCAN+rVV10 relaxation, with the learned potential PET-MAD choosing the steps, 2 runs (233 atoms): 3,243 to 5,948 s each on 60 vCPUs (AMD EPYC, Intel Xeon).", "r²SCAN+rVV10 relaxation of a molecule in the DFT code, with the learned potential PET-MAD choosing the steps (10 atoms): 32 s on 8 vCPUs (Intel Xeon).", "r²SCAN+rVV10 single point of a molecule in the DFT code, with a search for lower electronic states (10 atoms): 27 s on 8 vCPUs (Intel Xeon).", "rev-vdW-DF2 single point of a molecule in the DFT code, with a search for lower electronic states (47 atoms): 29 s on 16 vCPUs (AMD EPYC).", "optB88-vdW single point of a molecule in the DFT code, with a search for lower electronic states (47 atoms): 32 s on 16 vCPUs (AMD EPYC).", "RPBE single point of a molecule in the DFT code, with a search for lower electronic states (47 atoms): 27 s on 16 vCPUs (AMD EPYC).", "rev-vdW-DF2 single point of a molecule in the DFT code, with a search for lower electronic states (10 atoms): 27 s on 8 vCPUs (AMD EPYC).", "optB88-vdW single point of a molecule in the DFT code, with a search for lower electronic states (10 atoms): 27 s on 8 vCPUs (AMD EPYC).", "RPBE single point of a molecule in the DFT code, with a search for lower electronic states (10 atoms): 18 s on 8 vCPUs (AMD EPYC).", "rev-vdW-DF2 single point, with a search for lower electronic states, 3 runs (196 to 243 atoms): 777 to 1,207 s each on 32 vCPUs (AMD EPYC, Intel Xeon).", "optB88-vdW single point, with a search for lower electronic states, 3 runs (196 to 243 atoms): 1,063 to 1,156 s each on 32 vCPUs (AMD EPYC, Intel Xeon).", "RPBE single point, with a search for lower electronic states, 3 runs (196 to 243 atoms): 705 to 1,253 s each on 32 vCPUs (AMD EPYC, Intel Xeon).", "rev-vdW-DF2 single points on 2 structures in the DFT code, with a search for lower electronic states (243 atoms): 2,521 s on 60 vCPUs (AMD EPYC).", "optB88-vdW single points on 2 structures in the DFT code, with a search for lower electronic states (243 atoms): 2,478 s on 60 vCPUs (Intel Xeon).", "RPBE single points on 2 structures in the DFT code, with a search for lower electronic states (243 atoms): 1,470 s on 60 vCPUs (AMD EPYC).", "r²SCAN+rVV10 force constants by finite differences in the DFT code, 26 runs (196 to 243 atoms): 1,607 to 12,908 s each on 32 vCPUs (AMD EPYC, Intel Xeon).", "r²SCAN+rVV10 force constants by finite differences in the DFT code, 2 runs (47 atoms): 1,221 to 1,523 s each on 16 vCPUs (AMD EPYC).", "r²SCAN+rVV10 force constants by finite differences in the DFT code, 9 runs (233 atoms): 6,242 to 12,445 s each on 60 vCPUs (AMD EPYC, Intel Xeon).", "r²SCAN+rVV10 force constants by finite differences in the DFT code (10 atoms): 384 s on 8 vCPUs (Intel Xeon).", "a run of the DFT code that needed more memory (233 atoms): 762 s on 60 vCPUs (AMD EPYC)."]}